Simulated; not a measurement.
{"formula": "LaIr6Ge4", "space_group": "P-6m2", "property": "electric field gradients and quadrupole couplings", "method": {"name": "r²SCAN", "program": "dft", "known_error": "These runs use's own PAW data, which differ from the ground state's."}, "notes": ["The gradients are for atoms at rest. Vzz is the tensor's principal value of largest size. A coupling is the size of eQVzz/h, for the isotope's tabulated quadrupole moment Q (Stone, IAEA, INDC(NDS)-0833, 2021). A site's number counts its element's sites in the structure's order.", "Spin–orbit coupling is left out, which can move the gradients at and beside Ir. In our tests it moved some heavy elements' by next to nothing, and Bi's in Bi₂Se₃ by over half."], "caution": "Some of these results are doubtful; see the notes after them.", "structure": {"cell": {"a": 7.181, "c": 3.939}, "sites": [["La", "1a", 0, 0, 0], ["Ir", "3j", 0.5333, 0.4667, 0], ["Ir", "3k", 0.2009, 0.7991, 0.5], ["Ge", "1c", "1/3", "2/3", 0], ["Ge", "3k", 0.8033, 0.1967, 0.5]], "relaxed_in": "r²SCAN", "starting_structure": "a guess, made by putting other elements into another crystal's structure, and relaxing or resizing it with learned potentials"}, "values": {"sites": {"La": {"Vzz_1e21_V_per_m2": -7.39, "asymmetry": 0.0, "isotope": "139La", "quadrupole_coupling_size_MHz": 36.8, "highest_NQR_line_MHz": 7.89}, "Ir1": {"Vzz_1e21_V_per_m2": 11.9, "asymmetry": 0.42, "Vzz_axis": "at right angles to c", "isotope": "191Ir", "quadrupole_coupling_size_MHz": 234, "highest_NQR_line_MHz": 120}, "Ir2": {"Vzz_1e21_V_per_m2": 9.21, "asymmetry": 0.26, "Vzz_axis": "along c", "isotope": "191Ir", "quadrupole_coupling_size_MHz": 182, "highest_NQR_line_MHz": 91.8}, "Ge1": {"Vzz_1e21_V_per_m2": 2.26, "asymmetry": 0.0, "isotope": "73Ge", "quadrupole_coupling_size_MHz": 10.7, "highest_NQR_line_MHz": 1.78}, "Ge2": {"Vzz_1e21_V_per_m2": 6.77, "asymmetry": 0.75, "isotope": "73Ge", "quadrupole_coupling_size_MHz": 32.1, "highest_NQR_line_MHz": 5.09}}}, "ground_state": {"method": "r²SCAN", "program": "dft", "energy_above_hull_meV_per_atom": 0, "magnetic_order": "none"}, "notes_on_the_results": {"notes": ["By Löwdin's projections in the DFT code, Ir1's d orbitals hold 8.06 electrons, and dxy + dx²−y² − (dxz + dyz)/2 − dz² is +0.04, with z along the axis of Vzz; Ir2's d orbitals hold 8.10 electrons, and dxy + dx²−y² − (dxz + dyz)/2 − dz² is −0.08, with z along the axis of Vzz. These counts move charge from anions to cations, so they compare only between sites with like neighbours, and to about 0.03 electron. A positive imbalance makes Vzz more positive, but uneven p orbitals, which aren't counted, often outweigh it.", "The gradient at Ir1 and Ir2 is less sure than the known error says.", "At La, Ge1 and Ge2, a coarser mesh of k-points may change the gradient by up to a quarter, or by 0.04 × 10²¹ V/m² where it is small."]}, "run_times": {"this_property": ["r²SCAN single point with electric field gradients (11 atoms, 1,296 k-points): 2.0 min on 4 vCPUs (Intel Xeon).", "r²SCAN single point with electric field gradients on a coarser k-mesh as a check (11 atoms, 637 k-points): 43 s on 4 vCPUs (Intel Xeon).", "r²SCAN single point (11 atoms, 637 k-points): 42 s on 4 vCPUs (AMD EPYC).", "Together these used 14 vCPU-minutes."]}}